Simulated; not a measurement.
{"formula": "CsFe2S3", "space_group": "Cmcm", "property": "effective masses", "method": {"name": "r²SCAN+rVV10 without spin–orbit coupling or phonons, as the bare bands' conductivity masses, averaged over each edge's carriers at 300 K", "program": "The DFT code and BoltzTraP2 26.3.1", "known_error": "We have no test on magnets or on bands as narrow as its electrons' and holes', whose masses depend strongly on the functional, and whose real carriers often hop as small polarons."}, "notes": ["A carrier's mass is the harmonic mean over directions.", "The distance to the next band is the least at one k-point, among the states within 0.1 eV of the edge.", "The masses are averaged over magnetic domains.", "The moments are held in their order, which a real crystal may have lost at 300 K. Another order, even of nearly the same energy, can halve or double a heavy mass.", "The remaining notes are on the crystal's structure and ground state.", "Without a U, the gap in r²SCAN+rVV10 of a compound with moments on an open d shell can be several times too narrow.", "r²SCAN+rVV10 can choose the wrong magnetic order, or give one to a crystal that really has none."], "caution": "Some of these results are doubtful; see the notes after them.", "values": {"electron_mass_mₑ": 17, "electron_masses_by_direction_mₑ": {"along c": 12, "along a": 17, "along b": 24}, "electron_density_of_states_mass_mₑ": 13, "effective_density_of_conduction_states_at_300_K_per_cm3": 1.2e+21, "distance_to_the_next_conduction_band_of_its_spin_eV": 0.0, "hole_mass_mₑ": 7.3, "hole_masses_by_direction_mₑ": {"along c": 3.6, "along a": 11, "along b": 20}, "hole_density_of_states_mass_mₑ": 6.8, "effective_density_of_valence_states_at_300_K_per_cm3": 4.4e+20, "distance_to_the_next_valence_band_of_its_spin_eV": 0.0}, "structure": {"cell": {"a": 9.443, "b": 11.457, "c": 5.501}, "sites": [["Cs", "4c", 0, 0.1656, 0.25], ["Fe", "8e", 0.3594, 0, 0], ["S", "4c", 0, 0.614, 0.25], ["S", "8g", 0.2325, 0.8918, 0.25]], "relaxed_in": "r²SCAN+rVV10", "starting_structure": "a measured one from the Crystallography Open Database"}, "ground_state": {"method": "r²SCAN+rVV10", "program": "dft", "energy_above_hull_meV_per_atom": 0, "magnetic_order": "antiferromagnetic"}, "notes_on_the_results": {"notes": ["HSE06 puts a band edge in another valley, so the masses may differ from these.", "The gap of these bands, 1.37 eV, is well under HSE06's, 2.48, but HSE06 can overstate the gaps of such compounds, so either may be the nearer.", "The magnetic cell is twice as large as the crystal's primitive cell. That folds the bands, so the next band can be the same one, brought from another wavevector."]}, "run_times": {"this_property": ["r²SCAN+rVV10 single point with band energies, 6 runs (24 atoms, 64 k-points, spin-polarised): from 19 s (bands at 1 k-point) to 2.1 min (bands at 320 k-points) on 16 vCPUs (AMD EPYC), summing to 7.7 min.", "BoltzTraP2, band interpolation and Boltzmann transport (24 atoms, 36 bands, 370 irreducible k-points): 8 s on 4 vCPUs (AMD EPYC).", "Together these used 2.1 vCPU-hours."]}}